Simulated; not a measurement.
{"formula": "PbFeO(BO3)", "space_group": "Pnma", "property": "relaxed structure and ground state", "method": {"name": "RPBE", "program": "dft", "in_general": "The crystal is relaxed with density functional theory in a plane-wave PAW code, using RPBE, a GGA functional, with spin. DFT starts from a learned potential's guess (PET-MAD or PET-OMat) where that lies near the starting structure, and from the starting structure too where the guess goes far. A few collinear magnetic orders are tried wherever a moment survives, and the relaxation keeps the starting symmetry unless such an order lowers it. All this is at 0 K, for perfectly ordered crystals, without zero-point energy, spin–orbit coupling, a Hubbard U or long-range dispersion forces.", "caveats": ["Spin–orbit coupling, which is left out, may narrow or close this gap. In our tests on 186 insulators with lead, pooled over methods from PBE and r²SCAN to hybrids and G₀W₀, it took 0.3 eV off the gap in the median, and up to 1.4."]}, "values": {"volume_Å3_per_atom": 14.06, "density_g_per_cm3": 5.7, "formation_energy_eV_per_atom": -1.541, "band_gap_eV": 0.72, "least_direct_gap_eV": 0.72, "magnetic_order": "antiferromagnetic", "net_spin_moment_μB_per_formula_unit": 0.0, "largest_atomic_spin_moment_μB": 3.61}, "structure": {"cell": {"a": 7.65, "b": 6.094, "c": 8.441}, "sites": [["Pb", "4c", 0.104, 0.25, 0.3528], ["Fe", "4a", 0, 0, 0], ["B", "4c", 0.2737, 0.25, 0.7602], ["O", "4c", 0.1744, 0.25, 0.8976], ["O", "4c", 0.4148, 0.25, 0.3836], ["O", "8d", 0.1744, 0.5521, 0.1895]], "relaxed_in": "RPBE", "starting_structure": "a measured one from the Crystallography Open Database", "before_relaxation": {"space_group": "Pnma", "cell": {"a": 7.009, "b": 5.941, "c": 8.334}, "sites": [["Pb", "4c", 0.0562, 0.25, 0.357], ["Fe", "4a", 0, 0, 0], ["B", "4c", 0.28, 0.25, 0.7657], ["O", "4c", 0.182, 0.25, 0.9106], ["O", "4c", 0.3929, 0.25, 0.3845], ["O", "8d", 0.1697, 0.5494, 0.195]]}}, "measured": ["Measured at an unlisted temperature: a = 7.009 Å, b = 5.941 Å and c = 8.334 Å (Park et al., Chemistry of Materials, 2003; COD 4000265). The relaxed volume is 13.4% larger. In the measured cell, the relaxed fractional coordinates put the farthest atom 0.34 Å from its measured place."], "notes_on_the_results": {"notes": ["Relaxed PbFeO(BO₃): space group Pnma, 28 atoms in the primitive cell, 14.06 Å³ per atom, 5.70 g/cm³", "Neighbours: Pb has 4 O (2 at 2.36, 1 at 2.39 and 1 at 2.46 Å) [PbO₄, all to one side, with angles of 70, 81, 102 and 132°]. Fe has 6 O (2 at 1.93, 2 at 2.11 and 2 at 2.20 Å) [FeO₆ octahedron, uneven bonds, angles 82 to 98°]. B has 3 O (1 at 1.39 and 2 at 1.40 Å). O1 has 1 B at 1.39 Å and 2 Fe at 2.20 Å. O2 has 2 Fe at 1.93 Å (105° apart) and 2 Pb at 2.39 and 2.46 Å. O3 has 1 B at 1.40 Å, 1 Fe at 2.11 Å (B–O–Fe 129°) and 1 Pb at 2.36 Å. The shortest Fe–Fe distance is 3.05 Å and Pb–Fe 3.44 Å.", "Formation energy: −1.541 eV per atom, from fcc Pb (space group Fm-3m), ferromagnetic bcc Fe (space group Im-3m), α-rhombohedral B (space group R-3m) and O₂ molecules.", "Magnetism: antiferromagnetic, with no net moment. Spins are opposed in all of the Fe–Fe pairs at 3.05 Å. The spins form alternating (010) layers, 3.0 Å apart. The moments within atomic spheres, whose radii are about 0.4 of each atom's shortest bond and so grow with it, are Fe ±3.61, O3 ±0.05 μB.", "This is the lowest state found from 18 collinear starts. On the structure relaxed from parallel spins, rougher runs with fewer k-points give the states these energies in meV per Fe, by the share of Fe–Fe pairs that are opposed: this order (all at 3.06 Å and none at 5.68 Å), −138; all at 3.06 Å and half at 5.68 Å, −127; all at 3.06 Å and all at 5.68 Å, −115; half at 3.06 Å and half at 5.68 Å, −86; parallel, 0. With each relaxed and with the full k-points, this state lies 155 meV per Fe below parallel spins. The list leaves out further states, from −78 up.", "Band gap (RPBE): 0.72 eV, direct, at the zone-boundary point k = (0, 0.5, 0). Spin–orbit coupling, which is left out, may narrow or close this gap. In our tests on 186 insulators with lead, pooled over methods from PBE and r²SCAN to hybrids and G₀W₀, it took 0.3 eV off the gap in the median, and up to 1.4. Here k is in the reciprocal axes of the conventional cell."]}, "run_times": {"this_calculation": ["The learned potential PET-OMat, first guess at the structure, which DFT may not use (28 atoms): 12 s on 4 vCPUs (Intel Xeon).", "RPBE single point, 9 runs (28 atoms): from 10 s (36 k-points, light settings) to 28 s (72 k-points, spin-polarised, light settings) on 4 vCPUs (AMD EPYC), summing to 2.8 min.", "RPBE single point, 15 runs (spin-polarised): from 6 s (28 atoms, 60 k-points, light settings) to 52 s (28 atoms, 128 k-points) on 16 vCPUs, summing to 5.3 min.", "RPBE relaxation, 3 runs (28 atoms, spin-polarised): from 11 s (48 k-points, 2 steps) to 61 s (120 k-points, 9 steps) on 16 vCPUs, summing to 2.1 min.", "RPBE single point with band energies, 3 runs (28 atoms, 120 k-points, spin-polarised): from 18 s (bands at 10 k-points) to 2.0 min (bands at 122 k-points) on 16 vCPUs (AMD EPYC), summing to 2.7 min.", "Together these used 2.9 vCPU-hours."]}}